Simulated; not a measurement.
{"formula": "BiCu2VO6", "space_group": "P-1", "property": "magnetic ground state among collinear orders", "method": {"name": "r²SCAN", "program": "dft", "known_error": "On insulators without a U in our tests, it told rightly whether a magnet has a net moment or is an antiferromagnet in 124 of 135, missed measured ordered moments by 0.4 μB on average, and gave an order to 9 of 22 that really have none. Its competing phases and elements may have used any of our builds. Put on one zero, their energies agreed within 0.13 meV per atom in nine of ten, but about one magnetic run in fifty ended in another state."}, "notes": ["The moments are spins alone, and a site's is that within a sphere whose radius is about 0.4 of its atom's shortest bond.", "A label such as Cu1 counts that element's sites, in the structure's order.", "The values with spin–orbit coupling rest on a further run, with no atom moved and the spins started along c. All the others leave it out.", "r²SCAN binds monovalent Cu in oxides too weakly against divalent Cu and the metal, by about 0.1 eV for each Cu atom in our test against measurement. So it makes Cu₂O unstable against CuO and Cu, though the real one is stable."], "caution": "Some of these results are doubtful; see the notes after them.", "values": {"magnetic_order": "ferrimagnetic", "kind_of_order_is_decided_in_this_method": true, "net_moment_μB_per_formula_unit": 0.0, "site_moments_μB": {"Cu1": 0.64, "Cu5": -0.64, "Cu2": 0.65, "Cu6": -0.65, "Cu4": -0.61, "Cu3": 0.61, "O18": -0.05, "O6": 0.05}, "with_spin_orbit": {"sizes_of_spin_moments_μB": {"Cu": 0.63}}, "without_it_on_the_same_k_points": {"sizes_of_spin_moments_μB": {"Cu": 0.63}}, "list_of_orders": [{"order": "spins opposed in all of the Cu–Cu pairs at 2.79 Å, all at 3.09 Å, none at 3.13 Å, all at 4.98 Å and all at 5.02 Å", "energy_meV_per_magnetic_atom": -26}, {"order": "spins opposed in all of the Cu–Cu pairs at 2.79 Å, all at 3.09 Å, none at 3.13 Å, all at 4.98 Å and none at 5.02 Å", "energy_meV_per_magnetic_atom": -26}, {"order": "spins opposed in all of the Cu–Cu pairs at 2.79 Å, 2/3 at 3.09 Å, none at 3.13 Å, all at 4.98 Å and half at 5.02 Å", "energy_meV_per_magnetic_atom": -26}, {"order": "spins opposed in all of the Cu–Cu pairs at 2.79 Å, 1/3 at 3.09 Å, none at 3.13 Å, all at 4.98 Å and none at 5.02 Å", "energy_meV_per_magnetic_atom": -26}, {"order": "the ground state's order (spins opposed in all of the Cu–Cu pairs at 2.79 Å, all at 3.09 Å, all at 3.13 Å, all at 4.98 Å and none at 5.02 Å)", "energy_meV_per_magnetic_atom": -25}, {"order": "parallel spins", "energy_meV_per_magnetic_atom": 0}]}, "structure": {"cell": {"a": 7.783, "b": 9.009, "c": 12.821, "alpha": 90.64, "beta": 107.66, "gamma": 115.36}, "sites": [["Bi", "2i", 0.0816, 0.0347, 0.1549], ["Bi", "2i", 0.101, 0.7105, 0.4689], ["Bi", "2i", 0.1296, 0.4102, 0.8357], ["Cu", "2i", 0.2343, 0.4668, 0.3617], ["Cu", "2i", 0.238, 0.8208, 0.0251], ["Cu", "2i", 0.2427, 0.1764, 0.7009], ["Cu", "2i", 0.354, 0.8251, 0.2961], ["Cu", "2i", 0.387, 0.5214, 0.6319], ["Cu", "2i", 0.4092, 0.1896, 0.9793], ["V", "2i", 0.2836, 0.8509, 0.7693], ["V", "2i", 0.3132, 0.154, 0.4625], ["V", "2i", 0.3278, 0.4896, 0.1239], ["O", "2i", 0.0351, 0.791, 0.7334], ["O", "2i", 0.0852, 0.3506, 0.0713], ["O", "2i", 0.1351, 0.625, 0.3127], ["O", "2i", 0.158, 0.8159, 0.1563], ["O", "2i", 0.1664, 0.4902, 0.4934], ["O", "2i", 0.1754, 0.1482, 0.5431], ["O", "2i", 0.181, 0.9865, 0.3566], ["O", "2i", 0.1819, 0.0104, 0.0014], ["O", "2i", 0.1832, 0.3625, 0.683], ["O", "2i", 0.201, 0.1895, 0.8444], ["O", "2i", 0.3227, 0.7191, 0.6983], ["O", "2i", 0.3609, 0.6715, 0.0654], ["O", "2i", 0.3773, 0.853, 0.9132], ["O", "2i", 0.3869, 0.3432, 0.4122], ["O", "2i", 0.3957, 0.0513, 0.7319], ["O", "2i", 0.4068, 0.5349, 0.2696], ["O", "2i", 0.471, 0.4119, 0.0932], ["O", "2i", 0.4724, 0.8483, 0.4544]], "relaxed_in": "r²SCAN", "starting_structure": "a calculated one from the Materials Project"}, "ground_state": {"method": "r²SCAN", "program": "dft", "energy_above_hull_meV_per_atom": 33}, "notes_on_the_results": {"notes": ["By their coarse meshes of k-points, the list's energies can be several meV off.", "The crystal's relaxation moved far from the starting structure.", "The crystal's relaxation began in space group C2/m with 60 atoms in the primitive cell, and didn't keep that symmetry.", "Its opposed Cu moments are equal, as in an antiferromagnet, and it counts as ferrimagnetic only because no symmetry relates their sites. Spins are opposed in all of the Cu2–Cu6 pairs at 2.80 Å and in all of the Cu1–Cu5 pairs at 2.88 Å.", "This is the lowest state found from 55 collinear starts. The list's distances and energies, per Cu, are from rougher runs with fewer k-points, on the structure to which parallel spins first relaxed. With the two compared states relaxed and with the full k-points, this state lies 27 meV per Cu below parallel spins. The order that is lowest in the list has no final run to set against this one, so the pattern of the opposed spins is in doubt. The list leaves out further states, from −25 up.", "Parallel spins gain 8.7 meV per Cu by a distortion that changes the crystal's symmetry, to which an opposed order led, and the comparison allows for that.", "Without a U, the gap in r²SCAN of a compound with moments on an open d shell can be several times too narrow."]}}